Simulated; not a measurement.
{"material": "amorphous SiO₂/largely crystalline HfO₂ with an oxide layer of 50% Ho and 50% W", "family": "dipole layers between amorphous silica and largely crystalline hafnia", "design": {"dopant": "W", "codopant": "Ho", "share": 50}, "added_cations_1e14_per_cm2": {"Ho": 3.63, "W": 3.63}, "method": "Learned potentials made this structure. NEP89 quenched the two films, and PET-MAD relaxed them, and then, with every mass set to 25 u, melted the middle of the stack at 5000 K, held it at 3200 K for 4.5 ps, cooled it to 1400 K in 9 ps and then to 100 K, and relaxed it. r²SCAN in our DFT code at 500 eV (PAW, Γ point, dipole correction) then relaxed it for up to 12 steps, towards 0.12 eV/Å. Atoms tagged 0 stayed where the potentials put them, and those tagged 2 moved as one body. The undoped stacks' and crystalline oxides' values were calculated beforehand in our DFT code, with the same PAW files. A threshold shift is the vacuum step of a blank, which is the same stack with a layer of HfO₂, less this stack's. The learned potential is poor for open 4f shells, so it melted Y in place of Ho, and only the DFT relaxation tells the two apart. There Ho is trivalent, with its 4f electrons held in the core, so their levels are left out of the gap.", "check_against_measurements": "This method missed its check: for six elements, differences between mean shifts were 0.32 V off, where 0.25 was allowed and predicting no change gives 0.44. That supports a large change's direction, and not its size. The other quantities are unchecked. No measured shift was compared for Ho. No measured shift was compared for W.", "limits": "There is no silicon channel, gate metal or fixed charge, and the layer was put at the interface by hand. The potentials have no explicit long-range electrostatics. PET-MAD's energies favour large dipoles more than r²SCAN's do, so it probably exaggerates differences between layers. The slab's free faces can set its gap. The melt's height is fixed by an assumed volume for each oxide, which the added thickness mostly repeats.", "note": "This is one small glass. Its step scatters from glass to glass by 0.6 to 1.2 V, depending on the layer, so only the mean of many is a prediction. A state's shares are as our DFT code divides it among the atoms, and another division would give other shares.", "caution": "Some of these results are doubtful; see the notes after them.", "zero_of_the_shifts": "The blank only adds HfO₂ to HfO₂, which should shift nothing, yet its vacuum step lies 0.26 ± 0.05 V from that of the stack with no layer, for an unknown cause. So the zero of these shifts is unsure by about that much, and those from the blank were mostly more negative than the measured ones. This layer's mean shift is negative from the blank and positive from the stack with no layer, so the calculation doesn't show which way it moves a threshold.", "threshold_shift_of_all_cells_V": {"mean": -0.226, "standard_error": 0.082, "cells": 126, "mean_from_the_stack_with_no_layer": 0.037}, "r2SCAN": {"vacuum_step_hafnia_less_silica_eV": -0.628, "slab_gap_eV": 2.899, "highest_filled_state_shares": {"O": 0.95, "Si": 0.0, "Hf": 0.04, "W": 0.0, "Ho": 0.0}, "lowest_empty_state_shares": {"O": 0.38, "Si": 0.0, "Hf": 0.06, "W": 0.56, "Ho": 0.0}, "threshold_shift_V": -0.931, "largest_force_left_eV_per_angstrom": 0.336, "dopants": {"Ho": {"effective_coordination_number": 5.56, "oxygen_bond_angstrom": 2.267, "share_of_its_oxygens_on_Si": 0.17, "share_of_its_oxygens_on_Hf": 0.5}, "W": {"effective_coordination_number": 4.97, "oxygen_bond_angstrom": 1.858, "share_of_its_oxygens_on_Si": 0.0, "share_of_its_oxygens_on_Hf": 0.6}}, "Si_O_Si_bridges": 47, "oxygens_on_one_Si": 2, "O_O_bonds": 0}, "structure_from_the_learned_potentials": {"cell_angstrom": [10.5, 10.5, 30.0], "elements": "O O Si O O O O Si Si O O Si O O O Si O O Si Si Si O O Si O O O Si O O Si Si O O O O O Si Si O O O Si Si O O Si O O Si O O O O O O O O O Si O Si Si O O O O Si Si O O Si O Hf O Hf O Hf Hf O O Hf Hf O O O O Hf O O O O O O O Hf O Hf O Hf O Hf O O Hf O O Hf O O O Hf O Hf O O O O O Hf O O O Hf O O O O Hf Hf O Hf Hf Hf O O O Hf O O O O O Hf W O O W O O Ho O O O O O O O O Ho Ho O O O W Ho O W O O", "tags": "01110100010100111001001000001100110001001010111011101010000110101111011111221112112122221122211211111212211122222222111112111212122112122221122211111111111111111111111111", "positions_angstrom": [[2.293, 9.936, 7.171], [7.745, 0.467, 10.026], [5.249, 7.528, 12.021], [3.189, 5.112, 10.762], [10.026, 10.475, 7.376], [9.565, 7.134, 12.133], [7.614, 9.796, 6.067], [3.198, 8.731, 6.576], [0.568, 2.601, 8.644], [4.158, 1.671, 12.653], [9.346, 1.275, 5.279], [3.76, 1.23, 11.107], [1.461, 1.271, 8.652], [9.196, 4.045, 5.41], [5.792, 3.676, 12.54], [6.443, 6.082, 9.738], [6.804, 7.311, 12.563], [6.15, 9.936, 8.223], [1.002, 10.329, 8.07], [7.107, 3.876, 11.613], [3.392, 6.002, 7.452], [3.493, 7.612, 7.729], [8.059, 5.008, 12.28], [0.441, 7.893, 5.776], [5.853, 1.203, 6.261], [0.282, 7.858, 7.418], [1.754, 5.787, 7.519], [6.083, 5.442, 6.718], [7.86, 6.707, 10.243], [5.013, 0.409, 10.468], [0.398, 6.431, 8.228], [9.341, 2.633, 6.2], [6.489, 4.518, 10.234], [3.617, 2.591, 10.21], [2.081, 8.043, 5.504], [0.166, 2.857, 7.102], [4.703, 9.292, 6.094], [3.056, 3.994, 9.632], [6.062, 10.117, 6.606], [10.09, 9.16, 5.195], [3.153, 4.124, 13.166], [6.029, 2.026, 8.722], [2.973, 5.487, 12.289], [9.2, 10.286, 5.971], [0.847, 9.514, 9.449], [1.484, 3.771, 9.269], [0.949, 10.121, 10.949], [9.614, 5.577, 7.632], [10.107, 0.541, 11.275], [4.473, 3.153, 13.315], [9.715, 2.384, 9.507], [6.267, 6.156, 8.161], [4.159, 6.482, 12.794], [4.55, 5.86, 6.251], [2.346, 0.432, 11.211], [10.116, 6.56, 5.264], [7.469, 5.895, 5.945], [5.995, 3.833, 6.722], [8.076, 2.392, 7.179], [6.235, 0.56, 9.405], [4.602, 8.89, 12.494], [9.087, 5.544, 6.056], [8.914, 1.469, 10.583], [3.85, 4.76, 8.422], [1.03, 8.706, 11.761], [1.527, 6.219, 12.325], [5.294, 6.992, 10.472], [0.531, 7.176, 11.445], [6.465, 2.39, 7.204], [8.039, 2.561, 11.435], [0.483, 6.68, 9.85], [8.089, 6.576, 11.86], [4.799, 2.38, 19.327], [8.38, 5.974, 20.694], [4.664, 0.483, 22.796], [8.156, 1.745, 24.375], [1.698, 7.117, 18.67], [1.199, 5.991, 20.542], [9.734, 3.465, 19.213], [6.402, 2.896, 24.804], [7.879, 6.888, 15.441], [1.406, 6.345, 16.786], [9.903, 4.331, 23.272], [9.872, 9.96, 21.135], [4.664, 5.733, 22.79], [9.91, 0.454, 24.749], [1.153, 0.488, 22.791], [4.658, 6.992, 24.372], [6.426, 6.052, 17.294], [8.588, 5.112, 18.857], [9.912, 8.146, 24.802], [8.16, 8.461, 22.988], [4.661, 8.46, 22.983], [6.414, 1.434, 21.096], [10.084, 5.755, 16.554], [4.657, 1.745, 24.375], [10.248, 1.791, 20.232], [4.579, 5.818, 20.59], [6.453, 9.373, 21.181], [2.955, 3.33, 19.347], [3.327, 8.967, 17.283], [1.154, 1.746, 24.373], [2.414, 4.659, 16.404], [1.153, 3.212, 22.982], [1.156, 6.996, 24.368], [2.907, 9.763, 21.152], [2.591, 2.15, 17.714], [8.289, 0.856, 20.69], [6.413, 0.455, 24.746], [4.656, 3.207, 22.98], [2.906, 5.703, 24.734], [9.909, 9.583, 23.275], [8.152, 5.738, 22.791], [2.905, 4.326, 23.269], [8.154, 3.211, 22.984], [1.148, 5.736, 22.788], [6.427, 5.142, 21.034], [1.918, 10.261, 18.851], [5.832, 8.959, 14.989], [8.223, 5.1, 16.827], [2.89, 7.096, 20.868], [2.907, 8.143, 24.8], [7.982, 2.447, 19.386], [4.547, 0.9, 20.77], [2.671, 1.85, 20.718], [6.407, 5.703, 24.748], [9.824, 4.475, 21.094], [6.407, 8.145, 24.805], [3.077, 8.563, 19.388], [6.412, 9.578, 23.277], [8.164, 0.488, 22.793], [1.14, 0.392, 20.649], [6.422, 1.869, 18.21], [6.405, 4.33, 23.274], [4.764, 2.94, 14.881], [9.904, 2.897, 24.802], [2.907, 0.454, 24.742], [8.158, 6.993, 24.376], [2.906, 2.895, 24.8], [2.964, 4.538, 21.11], [7.633, 7.584, 19.659], [1.159, 8.463, 22.978], [9.903, 5.704, 24.744], [2.91, 9.579, 23.275], [8.383, 2.232, 15.18], [9.592, 3.152, 17.165], [1.13, 4.357, 19.101], [2.96, 0.254, 16.991], [7.457, 10.448, 19.03], [4.765, 10.03, 19.31], [4.721, 4.637, 16.617], [4.13, 4.915, 18.805], [7.486, 1.18, 16.422], [3.472, 10.455, 15.17], [4.805, 0.976, 17.03], [7.418, 1.545, 13.879], [10.076, 1.985, 14.724], [10.082, 7.029, 20.733], [1.86, 7.441, 15.303], [5.548, 0.697, 14.98], [3.575, 8.325, 14.448], [1.362, 0.608, 16.287], [6.499, 8.669, 17.484], [4.787, 6.646, 15.517], [6.35, 7.532, 16.053], [1.061, 2.855, 16.231], [4.973, 7.569, 19.506], [6.44, 8.874, 19.43], [8.04, 3.99, 15.075], [6.562, 3.55, 17.255]]}, "structure_after_r2SCAN": {"cell_angstrom": [10.5, 10.5, 30.0], "elements": "O O Si O O O O Si Si O O Si O O O Si O O Si Si Si O O Si O O O Si O O Si Si O O O O O Si Si O O O Si Si O O Si O O Si O O O O O O O O O Si O Si Si O O O O Si Si O O Si O Hf O Hf O Hf Hf O O Hf Hf O O O O Hf O O O O O O O Hf O Hf O Hf O Hf O O Hf O O Hf O O O Hf O Hf O O O O O Hf O O O Hf O O O O Hf Hf O Hf Hf Hf O O O Hf O O O O O Hf W O O W O O Ho O O O O O O O O Ho Ho O O O W Ho O W O O", "tags": "01110100010100111001001000001100110001001010111011101010000110101111011111221112112122221122211211111212211122222222111112111212122112122221122211111111111111111111111111", "positions_angstrom": [[2.293, 9.936, 7.171], [7.74, 0.459, 10.011], [5.367, 7.59, 12.099], [3.307, 5.021, 10.786], [10.026, 10.475, 7.376], [9.646, 7.052, 12.127], [7.614, 9.796, 6.067], [3.198, 8.731, 6.576], [0.568, 2.601, 8.644], [4.122, 1.601, 12.54], [9.346, 1.275, 5.279], [3.727, 1.183, 11.012], [1.461, 1.271, 8.652], [9.196, 4.045, 5.41], [5.881, 3.552, 12.607], [6.442, 6.121, 9.76], [6.912, 7.278, 12.567], [6.15, 9.936, 8.223], [1.002, 10.329, 8.07], [7.124, 3.855, 11.624], [3.392, 6.002, 7.452], [3.493, 7.612, 7.729], [8.111, 4.961, 12.263], [0.441, 7.893, 5.776], [5.853, 1.203, 6.261], [0.282, 7.858, 7.418], [1.754, 5.787, 7.519], [6.083, 5.442, 6.718], [7.902, 6.668, 10.234], [4.988, 0.343, 10.415], [0.398, 6.431, 8.228], [9.341, 2.633, 6.2], [6.425, 4.564, 10.304], [3.613, 2.528, 10.101], [2.081, 8.043, 5.504], [0.166, 2.857, 7.102], [4.703, 9.292, 6.094], [3.066, 3.967, 9.616], [6.062, 10.117, 6.606], [10.09, 9.16, 5.195], [3.321, 4.093, 13.213], [6.029, 2.026, 8.722], [3.081, 5.426, 12.303], [9.2, 10.286, 5.971], [0.829, 9.487, 9.423], [1.482, 3.771, 9.282], [0.933, 10.068, 10.93], [9.614, 5.577, 7.632], [10.098, 0.496, 11.253], [4.548, 2.982, 13.323], [9.718, 2.363, 9.503], [6.267, 6.156, 8.161], [4.226, 6.511, 12.76], [4.55, 5.86, 6.251], [2.323, 0.39, 11.146], [10.116, 6.56, 5.264], [7.469, 5.895, 5.945], [5.995, 3.833, 6.722], [8.076, 2.392, 7.179], [6.234, 0.553, 9.397], [4.862, 8.934, 12.791], [9.087, 5.544, 6.056], [8.916, 1.443, 10.576], [3.85, 4.76, 8.422], [1.063, 8.654, 11.726], [1.625, 6.151, 12.287], [5.364, 7.128, 10.51], [0.604, 7.112, 11.442], [6.465, 2.39, 7.204], [8.057, 2.542, 11.423], [0.522, 6.639, 9.843], [8.166, 6.523, 11.85], [5.09, 1.46, 19.217], [8.67, 5.098, 20.637], [4.982, -0.414, 22.717], [8.474, 0.848, 24.296], [1.988, 6.323, 18.577], [1.518, 5.138, 20.492], [10.029, 2.618, 19.157], [6.72, 1.999, 24.724], [7.959, 6.233, 15.062], [1.509, 5.549, 16.752], [10.22, 3.434, 23.193], [10.197, 9.107, 21.05], [4.982, 4.836, 22.711], [10.227, -0.442, 24.67], [1.471, -0.409, 22.712], [4.976, 6.096, 24.293], [6.722, 5.241, 17.114], [8.79, 4.217, 18.819], [10.23, 7.249, 24.722], [8.478, 7.564, 22.909], [4.979, 7.563, 22.904], [6.762, 0.648, 21.035], [10.109, 5.224, 16.545], [4.975, 0.848, 24.296], [10.58, 0.939, 20.15], [4.897, 4.973, 20.521], [6.637, 8.592, 21.089], [3.259, 2.463, 19.327], [3.593, 8.212, 17.086], [1.472, 0.849, 24.294], [2.509, 3.884, 16.321], [1.471, 2.315, 22.903], [1.473, 6.099, 24.289], [3.229, 8.865, 21.042], [2.866, 1.432, 17.6], [8.599, 0.007, 20.584], [6.731, -0.442, 24.667], [4.974, 2.31, 22.901], [3.224, 4.806, 24.655], [10.227, 8.686, 23.196], [8.47, 4.842, 22.712], [3.223, 3.429, 23.19], [8.472, 2.314, 22.905], [1.466, 4.839, 22.709], [6.728, 4.262, 20.964], [2.302, 9.489, 18.761], [5.914, 8.325, 15.138], [8.454, 4.224, 16.798], [3.211, 6.244, 20.759], [3.224, 7.246, 24.721], [8.312, 1.522, 19.176], [4.932, -0.002, 20.684], [3.028, 0.968, 20.688], [6.725, 4.806, 24.669], [10.1, 3.587, 21.03], [6.724, 7.248, 24.726], [3.4, 7.707, 19.258], [6.73, 8.681, 23.198], [8.482, -0.409, 22.714], [1.463, -0.45, 20.594], [6.672, 1.011, 18.015], [6.723, 3.433, 23.195], [4.828, 2.479, 14.815], [10.222, 2.0, 24.722], [3.224, -0.443, 24.663], [8.476, 6.096, 24.297], [3.223, 1.998, 24.721], [3.308, 3.679, 21.057], [7.907, 6.759, 19.732], [1.476, 7.566, 22.899], [10.221, 4.807, 24.665], [3.227, 8.682, 23.196], [8.49, 1.405, 14.835], [9.981, 2.523, 17.11], [1.445, 3.527, 19.096], [3.158, -0.455, 16.949], [7.786, 9.569, 18.955], [5.09, 9.187, 19.129], [4.903, 3.909, 16.594], [4.415, 4.051, 18.761], [7.808, 0.454, 16.209], [3.455, 9.84, 15.044], [5.024, 0.198, 16.759], [7.44, 0.768, 13.554], [10.233, 1.229, 14.538], [10.39, 6.14, 20.643], [1.947, 6.665, 15.286], [5.478, -0.055, 14.526], [3.679, 7.672, 14.774], [1.491, -0.156, 16.368], [6.958, 7.784, 17.442], [4.935, 5.916, 15.517], [6.563, 6.781, 15.936], [1.276, 2.031, 16.086], [5.275, 6.707, 19.371], [6.746, 8.031, 19.327], [8.188, 3.161, 14.981], [6.715, 2.724, 17.184]]}, "notes_on_the_results": {"known_limit": "Where our DFT code holds a lanthanide's 4f shell in the core, it uses pslibrary's PAW files with an added f projector. That projector was set by agreement with VASP, so a repeat in VASP isn't wholly independent. "}, "run_times": ["melt and quench of 2 cells with the learned potential PET-MAD, 64 runs (170 atoms): 2,266 to 6,085 s each on 4 vCPUs (AMD EPYC, Intel Xeon).", "r²SCAN relaxation in our DFT code, 127 runs (170 atoms): 151 to 2,371 s each on 16 vCPUs (AMD EPYC, Intel Xeon).", "HSE06 single point in our DFT code, 4 runs (170 atoms): 523 to 592 s each on 16 vCPUs (AMD EPYC)."]}